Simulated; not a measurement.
{"formula": "Co2Zn3Ga7", "space_group": "C2/c", "property": "relaxed structure and formation energy", "method": {"name": "r²SCAN", "program": "dft", "known_error": "On alloys and other crystals with few anions or none in our tests, it missed measured formation enthalpies by 0.05 eV per atom and volumes by 1.5% on average. Its competing phases and elements may have used any of our builds. Put on one zero, their energies agreed within 0.13 meV per atom in nine of ten, but about one magnetic run in fifty ended in another state."}, "notes": ["A learned potential took the relaxation's first steps, and DFT finished it. No distortion of lower symmetry was looked for, except any that an order of spins or orbitals brings, so the crystal may be unstable against one.", "The hull is built from a list of measured and predicted phases of these elements, in the same method. Most of those were relaxed by a learned potential and then loosely by DFT, which in a few left the potential's cell as it was.", "In our tests the cohesive energies of 22 transition metals missed by 0.4 eV per atom on average, and a compound carries its elements' errors in proportion.", "The states at the Fermi level are averaged over about 0.1 eV.", "A label such as Zn1 counts that element's sites, in the structure's order.", "The formation energy is relative to ferromagnetic fcc Co (lower in r²SCAN than its usual form), hcp Zn and α-Ga.", "Our list of phases has no other structure of this formula, so none was compared.", "r²SCAN puts the magnetic metals Cr, Fe and Co too low in energy beside many of their compounds, so one that has been made can seem unstable, most of all where that element is among its competing phases. In our tests, the formation energies of CoSb, Co₂P, Zr₂Co, HfCo₂, FeGe, FeSi and Cr₃Si lay about 0.1 to 0.2 eV per atom above measured ones, but those of Pt's alloys with Cr or Fe (CrPt₃, FePt, FePt₃ and Fe₃Pt) lay about as far below."], "values": {"formation_energy_eV_per_atom": -0.091, "energy_above_hull_meV_per_atom": 38, "cohesive_energy_eV_per_atom": 2.9, "band_gap_eV": 0.0, "states_at_fermi_level_per_eV_per_atom": 0.36, "unenhanced_sommerfeld_coefficient_mJ_per_K2_per_mol_of_atoms": 0.84, "density_g_per_cm3": 6.99, "volume_Å3_per_atom": 15.88, "magnetic_order": "none", "dimensions_of_bonding": 3, "is_polar": false, "nearest_neighbours_Å": {"Co–Ga": 2.36, "Co–Zn": 2.44}, "neighbours": {"Co": "6 Ga at 2.36 to 2.48 Å and 3 Zn (1 at 2.44, 1 at 2.47 and 1 at 2.50 Å)", "Zn1": "2 Co at 2.47 Å, 4 Ga (2 at 2.60 and 2 at 2.67 Å) and 2 Zn at 2.89 Å", "Zn2": "2 Co at 2.44 and 2.50 Å, 7 Ga at 2.54 to 3.13 Å and 1 Zn at 2.89 Å", "Ga1": "2 Co at 2.36 Å (173° apart), 6 Ga (2 at 2.71, 2 at 2.81 and 2 at 2.98 Å) and 2 Zn at 2.98 Å", "Ga2": "2 Co at 2.42 and 2.48 Å, 5 Ga (1 at 2.45 and 4 at 2.77 to 3.13 Å) and 3 Zn (1 at 2.67, 1 at 3.02 and 1 at 3.13 Å)", "Ga3": "2 Co at 2.45 and 2.46 Å, 5 Ga (1 at 2.45 and 4 at 2.77 to 2.98 Å) and 2 Zn at 2.66 and 2.88 Å", "Ga4": "1 Co at 2.37 Å, 4 Ga (1 at 2.37, 2 at 2.71 to 2.77 and 1 at 3.13 Å) and 3 Zn (1 at 2.54, 1 at 2.60 and 1 at 2.76 Å)"}, "shortest_distances_of_other_pairs_Å": {"Co–Co": 2.87}, "lowest_mixture_of_other_formulas": [{"formula": "Co2ZnGa5", "space_group": "P4_2/m", "share_of_atoms": 0.667, "formation_energy_eV_per_atom": -0.193, "structure_is_by_analogy": true}, {"formula": "Ga", "share_of_atoms": 0.167}, {"formula": "Zn", "share_of_atoms": 0.167}], "energy_above_that_mixture_meV_per_atom": 38}, "structure": {"cell": {"a": 8.8, "b": 9.003, "c": 9.621, "beta": 90.98}, "sites": [["Co", "8f", 0.2452, 0.2387, 0.3512], ["Zn", "4e", 0, 0.7631, 0.25], ["Zn", "8f", 0.2473, 0.0277, 0.777], ["Ga", "4e", 0, 0.2553, 0.25], ["Ga", "8f", 0.0698, 0.1175, 0.5054], ["Ga", "8f", 0.119, 0.4304, 0.4909], ["Ga", "8f", 0.2435, 0.3095, 0.8902]], "relaxed_in": "r²SCAN", "before_relaxation": {"source": "a guess, made by putting other elements into another crystal's structure, and relaxing or resizing it with learned potentials", "space_group": "C2/c", "cell": {"a": 8.827, "b": 9.033, "c": 9.558, "beta": 90.88}, "sites": [["Co", "8f", 0.2459, 0.2382, 0.3513], ["Zn", "4e", 0, 0.7604, 0.25], ["Zn", "8f", 0.2484, 0.0303, 0.7811], ["Ga", "4e", 0, 0.253, 0.25], ["Ga", "8f", 0.0683, 0.1186, 0.5061], ["Ga", "8f", 0.1191, 0.4301, 0.4887], ["Ga", "8f", 0.2465, 0.3147, 0.8916]]}}, "notes_on_the_results": {"notes": ["The relaxed crystal is itself among the listed phases, one built by analogy with a form of Mg₃Co₂Ga₇.", "No lower state came from starting with parallel or opposed spins."]}, "run_times": {"relaxation_and_ground_state": ["The learned potential PET-OMat, first guess at the structure, which DFT may not use (24 atoms): 9 s on 4 vCPUs (Intel Xeon).", "r²SCAN single point, 11 runs: from 12 s (24 atoms, 96 k-points, light settings) to 67 s (48 atoms, 48 k-points, spin-polarised, light settings) on 16 vCPUs (Intel Xeon), summing to 5.7 min.", "r²SCAN relaxation (24 atoms, 100 k-points, 6 steps): 43 s on 16 vCPUs (Intel Xeon).", "r²SCAN single point with band energies (24 atoms, 128 k-points, bands at 164 k-points): 46 s on 16 vCPUs (Intel Xeon).", "Together these used 1.9 vCPU-hours."]}}